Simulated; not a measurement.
{"formula": "MgPd3As", "space_group": "C2/m", "property": "relaxed structure and formation energy", "method": {"name": "r²SCAN", "program": "dft", "known_error": "On compounds other than oxides and halides in our tests, it missed measured formation enthalpies by 0.06 eV per atom and volumes by 1.6% on average. Its competing phases and elements may have used any of our builds. Put on one zero, their energies agreed within 0.13 meV per atom in nine of ten, but about one magnetic run in fifty ended in another state."}, "notes": ["A learned potential took the relaxation's first steps, and DFT finished it. No distortion of lower symmetry was looked for, except any that an order of spins or orbitals brings, so the crystal may be unstable against one.", "The hull is built from a list of measured and predicted phases of these elements, in the same method. Most of those were relaxed by a learned potential and then loosely by DFT, which in a few left the potential's cell as it was.", "In our tests the cohesive energies of 22 transition metals missed by 0.4 eV per atom on average, and a compound carries its elements' errors in proportion.", "The states at the Fermi level are averaged over about 0.1 eV.", "A label such as Pd1 counts that element's sites, in the structure's order.", "The formation energy is relative to hcp Mg, fcc Pd (ferromagnetic in r²SCAN, unlike the real metal; the moments lower that metal by about 10 meV per Pd atom) and black As (not its usual form).", "Our list of phases has no other structure of this formula, so none was compared."], "structure": {"cell": {"a": 14.623, "b": 3.985, "c": 5.502, "beta": 103.2}, "sites": [["Mg", "4i", 0.4097, 0, 0.2021], ["Pd", "2a", 0, 0, 0], ["Pd", "2c", 0, 0, 0.5], ["Pd", "4i", 0.1968, 0, 0.6546], ["Pd", "4i", 0.397, 0, 0.69], ["As", "4i", 0.1848, 0, 0.1727]], "relaxed_in": "r²SCAN", "before_relaxation": {"source": "a calculated one from the Alexandria database", "space_group": "C2/m", "cell": {"a": 14.747, "b": 3.979, "c": 5.579, "beta": 102.01}, "sites": [["Mg", "4i", 0.4103, 0, 0.2067], ["Pd", "2a", 0, 0, 0], ["Pd", "2c", 0, 0, 0.5], ["Pd", "4i", 0.1975, 0, 0.6472], ["Pd", "4i", 0.3966, 0, 0.6955], ["As", "4i", 0.1871, 0, 0.166]]}}, "values": {"formation_energy_eV_per_atom": -0.538, "energy_above_hull_meV_per_atom": 28, "cohesive_energy_eV_per_atom": 3.91, "band_gap_eV": 0.0, "states_at_fermi_level_per_eV_per_atom": 0.38, "unenhanced_sommerfeld_coefficient_mJ_per_K2_per_mol_of_atoms": 0.89, "density_g_per_cm3": 8.9, "volume_Å3_per_atom": 15.61, "magnetic_order": "none", "dimensions_of_bonding": 3, "is_polar": false, "nearest_neighbours_Å": {"Pd–As": 2.53, "Mg–Pd": 2.72}, "neighbours": {"Mg": "9 Pd at 2.72 to 2.78 Å and 3 As (2 at 2.97 and 1 at 3.26 Å)", "Pd1": "2 As at 2.65 Å, 6 Pd (2 at 2.75 and 4 at 2.82 Å) and 4 Mg at 2.76 Å", "Pd2": "4 Mg at 2.72 Å and 8 Pd (2 at 2.75, 2 at 2.81 and 4 at 2.84 Å) [cuboctahedron]", "Pd3": "4 As (1 at 2.62, 2 at 2.67 and 1 at 2.90 Å), 2 Mg at 2.75 Å and 4 Pd (1 at 2.81, 2 at 2.87 and 1 at 2.89 Å)", "Pd4": "2 As at 2.53 Å, 3 Mg (1 at 2.73, 1 at 2.75 and 1 at 2.78 Å) and 7 Pd at 2.82 to 2.89 Å", "As": "7 Pd at 2.53 to 2.90 Å and 3 Mg (2 at 2.97 and 1 at 3.26 Å)"}, "shortest_distances_of_other_pairs_Å": {"Mg–Mg": 3.71}, "lowest_mixture_of_other_formulas": [{"formula": "Mg2Pd5As", "space_group": "Pbam", "share_of_atoms": 0.711, "formation_energy_eV_per_atom": -0.615, "structure_is_from": "Alexandria"}, {"formula": "MgPd5As", "space_group": "P4/mmm", "share_of_atoms": 0.156, "formation_energy_eV_per_atom": -0.526, "structure_is_by_analogy": true}, {"formula": "PdAs2", "space_group": "Pa-3", "share_of_atoms": 0.133, "formation_energy_eV_per_atom": -0.345, "structure_is_from": "the Materials Project"}], "energy_above_that_mixture_meV_per_atom": 28}, "notes_on_the_results": {"notes": ["Through its 3 As, Mg shares a face with 1 Pd, edges with 2 Mg and 3 Pd, and corners with 2 Mg (Mg–As–Mg 84°) and 12 Pd. Through its 2 As, Pd1 shares corners with 6 Mg and 12 Pd (Pd–As–Pd 66 to 131°). Through its 4 As, Pd3 shares a face with 1 Mg, edges with 2 Mg and 5 Pd, and corners with 5 Mg and 14 Pd (Pd–As–Pd 68 to 173°). Through its 2 As, Pd4 shares edges with 1 Mg and 1 Pd, and corners with 4 Mg and 10 Pd (Pd–As–Pd 66 to 143°).", "The relaxed crystal is itself among the listed phases, one from Alexandria.", "No lower state came from starting with parallel spins."]}, "run_times": {"relaxation_and_ground_state": ["The learned potential PET-MAD, first guess at the structure, which DFT may not use (10 atoms): 11 s on 4 vCPUs (Intel Xeon).", "r²SCAN single point, 2 runs (10 atoms): 15 s (240 k-points, light settings) and 17 s (72 k-points, spin-polarised) on 4 vCPUs (AMD EPYC).", "r²SCAN single point, 3 runs (10 atoms): from 9 s (240 k-points, spin-polarised, light settings) to 13 s (648 k-points) on 16 vCPUs (AMD EPYC), summing to 31 s.", "r²SCAN relaxation (10 atoms, 240 k-points, 6 steps): 17 s on 16 vCPUs (AMD EPYC).", "r²SCAN single point with band energies (10 atoms, 315 k-points, bands at 431 k-points): 14 s on 16 vCPUs (AMD EPYC).", "Together these used 19 vCPU-minutes."]}}